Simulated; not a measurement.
{"formula": "RuS2", "space_group": "Pa-3", "property": "relaxed structure and ground state", "method": {"name": "SCAN", "program": "VASP 6.6.1", "in_general": "The crystal is relaxed with density functional theory in VASP, a plane-wave PAW code, using SCAN, a meta-GGA functional, with spin. DFT starts from a learned potential's guess (PET-MAD or PET-OMat) where that lies near the starting structure, and from the starting structure too where the guess goes far. A few collinear magnetic orders are tried wherever a moment survives, and the relaxation keeps the starting symmetry unless such an order lowers it. All this is at 0 K, for perfectly ordered crystals, without zero-point energy, spin–orbit coupling, a Hubbard U or long-range dispersion forces. VASP gives the energies, forces and stresses, and our own optimiser moves the atoms and the cell, with the stress corrected for the finite cutoff."}, "structure": {"cell": {"a": 5.624}, "sites": [["Ru", "4a", 0, 0, 0], ["S", "8c", 0.388, 0.388, 0.388]], "relaxed_in": "SCAN", "starting_structure": "a measured one from the Crystallography Open Database", "before_relaxation": {"space_group": "Pa-3", "cell": {"a": 5.611}, "sites": [["Ru", "4a", 0, 0, 0], ["S", "8c", 0.3883, 0.3883, 0.3883]]}}, "values": {"volume_Å3_per_atom": 14.83, "density_g_per_cm3": 6.17, "formation_energy_eV_per_atom": -0.7, "band_gap_eV": 0.99, "least_direct_gap_eV": 1.27, "magnetic_order": "none"}, "measured": ["Measured at an unlisted temperature: a = 5.611 Å (Lutz et al., Acta Crystallographica C, 1990; COD 9016356). The relaxed volume is 0.7% larger. In the measured cell, the relaxed fractional coordinates put every atom within 0.01 Å of its measured place."], "notes_on_the_results": {"notes": ["Relaxed RuS₂: space group Pa-3, 12 atoms in the primitive cell, 14.83 Å³ per atom, 6.17 g/cm³", "Neighbours: Ru has 6 S at 2.36 Å [RuS₆ octahedron, angles 86 to 94°]. S has 1 S at 2.18 Å and 3 Ru at 2.36 Å. The shortest Ru–Ru distance is 3.98 Å.", "Formation energy: −0.700 eV per atom, from hcp Ru (space group P6_3/mmc) and orthorhombic S₈ (space group Fddd).", "Magnetism: no moments survive from a start with parallel spins.", "Band gap (SCAN): 0.99 eV, indirect, from a point near k = (0.44, 0, 0) to Γ. The least direct gap is 1.27 eV, at Γ. Here k is in the reciprocal axes of the conventional cell."]}, "run_times": {"this_calculation": ["VASP, SCAN single point, 2 runs (12 atoms): 3.2 min (32 k-points, spin-polarised, light settings) and 3.3 min (108 k-points) on 4 vCPUs (Intel Xeon).", "The learned potential PET-OMat, finite-difference Hessian to precondition DFT's relaxation (12 atoms): 9 s on 4 vCPUs (AMD EPYC).", "VASP, SCAN relaxation (12 atoms, 54 k-points, 3 steps): 3.4 min on 4 vCPUs (Intel Xeon).", "VASP, SCAN single point with band energies (12 atoms, 54 k-points, bands at 64 k-points): 11 min on 4 vCPUs (Intel Xeon).", "Together these used 86 vCPU-minutes."]}}